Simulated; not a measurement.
{"formula": "AgInGa2Br8", "space_group": "P-3", "property": "band gap", "method": {"name": "HSE06, without phonons or spin–orbit coupling, but for the values that name the coupling", "program": "dft", "known_error": "In our tests on 80 compounds of Cu or Ag, HSE06 missed the measured gap by 0.35 eV on average, and was usually too narrow."}, "structure": {"cell": {"a": 6.631, "c": 9.585}, "sites": [["Ag", "1a", 0, 0, 0], ["In", "1b", 0, 0, 0.5], ["Ga", "2d", "1/3", "2/3", 0.2556], ["Br", "2d", "1/3", "2/3", 0.4987], ["Br", "6g", -0.0063, 0.3336, 0.1812]], "relaxed_in": "r²SCAN+rVV10", "starting_structure": "a calculated one from the Alexandria database"}, "values": {"band_gap_eV": 3.79, "gap_type": "indirect", "valence_top_at": "M", "conduction_bottom_at": "Γ", "least_direct_gap_eV": 3.87, "least_direct_gap_at": "Γ", "band_gap_with_spin_orbit_eV": 3.77}, "ground_state": {"method": "r²SCAN+rVV10", "program": "dft", "energy_above_hull_meV_per_atom": 19, "band_gap_eV": 2.93, "magnetic_order": "none"}, "notes_on_the_results": {"notes": ["The gap with spin–orbit coupling is HSE06's, less the 0.02 eV that the coupling takes from the gap in r²SCAN on this structure."]}, "run_times": {"this_property": ["HSE06 single point (12 atoms, 24 k-points): 14 s on 16 vCPUs (Intel Xeon).", "r²SCAN single point, 2 runs (12 atoms): 14 s (24 k-points) and 25 s (150 k-points) on 4 vCPUs (Intel Xeon).", "r²SCAN single point with band energies, 2 runs (12 atoms, 24 k-points): 18 s (bands at 10 k-points) and 25 s (bands at 39 k-points) on 4 vCPUs (Intel Xeon).", "r²SCAN+SOC single point with band energies (12 atoms, 24 k-points, with a search for the band edges over many further k-points): 18 s on 16 vCPUs (Intel Xeon).", "Together these used 14 vCPU-minutes.", "Of these, the runs added for a study of the band edges with spin–orbit coupling (methods run: r²SCAN, r²SCAN+SOC) used 10 vCPU-minutes.", "A calculation may also rest on runs that weren't added for it."]}}